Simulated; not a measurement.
{"formula": "Li2Cu2NpSe4", "space_group": "C2/m", "property": "relaxed structure and formation energy", "method": {"name": "r²SCAN", "program": "dft", "known_error": "On compounds of Pa to Cm in our tests, with or without rVV10, it missed over 50 measured formation enthalpies by 0.07 to 0.08 eV per atom and 147 volumes by 2.2% on average."}, "notes": ["A learned potential took the relaxation's first steps, and DFT finished it. No distortion of lower symmetry was looked for, except any that an order of spins or orbitals brings, so the crystal may be unstable against one.", "The values with spin–orbit coupling rest on a further run, with no atom moved and the spins started along c. All the others leave it out. With Pa to Cm we haven't tested the coupling's effect on the formation energy against measurement, and it can differ much between functionals and between programs.", "The hull is built from a list of measured and predicted phases of these elements, in the same method. Most of those were relaxed by a learned potential and then loosely by DFT, which in a few left the potential's cell as it was.", "In our tests the cohesive energies of 22 transition metals missed by 0.4 eV per atom on average, and a compound carries its elements' errors in proportion.", "In our tests the cohesive energies of Th to Cm missed by up to 1 eV per atom.", "A label such as Se1 counts that element's sites, in the structure's order.", "The formation energy is relative to bcc Li, fcc Cu, α-Np and trigonal Se.", "Our list of phases has no other structure of this formula, so none was compared.", "A partly filled 5f shell has several states in r²SCAN, and a calculation can end in one that is up to 0.1 eV per atom above the lowest, with another gap and another ranking of the magnetic orders.", "The moments on neptunium are the spins alone, without the orbital moment, which opposes the spin and is usually as large or larger. The real moments on neptunium, and their order, may be quite different, or they may vanish.", "Neptunium has no stable isotope, so this crystal is radioactive.", "r²SCAN can choose the wrong magnetic order, or give one to a crystal that really has none."], "caution": "Some of these results are doubtful; see the notes after them.", "values": {"formation_energy_eV_per_atom": -1.087, "energy_above_hull_meV_per_atom": 13, "cohesive_energy_eV_per_atom": 3.91, "band_gap_eV": 0.39, "gap_is_direct": false, "least_direct_gap_eV": 0.58, "density_g_per_cm3": 6.11, "volume_Å3_per_atom": 20.96, "magnetic_order": "antiferromagnetic", "kind_of_order_is_decided_in_this_method": false, "net_moment_μB_per_formula_unit": 0.0, "formation_energy_with_spin_orbit_eV_per_atom": -1.08, "band_gap_with_spin_orbit_eV": 0.36, "dimensions_of_bonding": 3, "is_polar": false, "nearest_neighbours_Å": {"Cu–Se": 2.43, "Li–Se": 2.68, "Np–Se": 2.82}, "neighbours": {"Li": "4 Se (2 at 2.68 and 2 at 2.82 Å) [LiSe₄ square, angles 88 to 95°]", "Cu": "4 Se (1 at 2.43, 1 at 2.48 and 2 at 2.50 Å) and 2 Cu at 2.70 Å [CuSe₄ tetrahedron, angles 104 to 114°]", "Np": "6 Se (2 at 2.82 and 4 at 2.84 Å) [NpSe₆ octahedron]", "Se1": "3 Cu (1 at 2.48 and 2 at 2.50 Å), 2 Li at 2.68 Å and 1 Np at 2.82 Å", "Se2": "1 Cu at 2.43 Å, 2 Li at 2.82 Å and 2 Np at 2.84 Å"}, "shortest_distances_of_other_pairs_Å": {"Li–Cu": 3.09, "Cu–Np": 3.38, "Li–Li": 3.66, "Li–Np": 3.68, "Np–Np": 3.93}, "lowest_mixture_of_other_formulas": [{"formula": "Cu3Se2", "space_group": "P-42_1m", "share_of_atoms": 0.37, "formation_energy_eV_per_atom": -0.191, "structure_is_from": "the Materials Project"}, {"formula": "Li2Se", "space_group": "Fm-3m", "share_of_atoms": 0.333, "formation_energy_eV_per_atom": -1.429, "structure_is_from": "the Materials Project"}, {"formula": "Np3Se5", "space_group": "Pnma", "share_of_atoms": 0.296, "formation_energy_eV_per_atom": -1.865, "structure_is_from": "the Materials Project"}], "energy_above_that_mixture_meV_per_atom": 13}, "structure": {"cell": {"a": 14.657, "b": 3.935, "c": 7.702, "beta": 121.86}, "sites": [["Li", "4i", 0.1388, 0, 0.561], ["Cu", "4i", 0.318, 0, 0.0187], ["Np", "2a", 0, 0, 0], ["Se", "4i", 0.2267, 0, 0.2135], ["Se", "4i", 0.491, 0, 0.7257]], "relaxed_in": "r²SCAN", "before_relaxation": {"source": "a calculated one from the Alexandria database", "space_group": "C2/m", "cell": {"a": 14.619, "b": 3.927, "c": 7.591, "beta": 121.05}, "sites": [["Li", "4i", 0.1339, 0, 0.5679], ["Cu", "4i", 0.3187, 0, 0.0187], ["Np", "2a", 0, 0, 0], ["Se", "4i", 0.2256, 0, 0.2195], ["Se", "4i", 0.4904, 0, 0.7227]]}}, "notes_on_the_results": {"notes": ["Through its 4 Se, Li shares edges with 2 Li, 1 Cu and 1 Np, and corners with 6 Cu and 4 Np. Through its 4 Se, Cu shares edges with 1 Li, 2 Cu and 2 Np, and corners with 6 Li, 2 Cu (Cu–Se–Cu 104°) and 1 Np. Through its 6 Se, Np shares edges with 2 Li, 4 Cu and 2 Np, and corners with 8 Li and 2 Cu.", "The magnetic order is undecided, since the states that were compared may fill their orbitals differently.", "Its gap is called direct or indirect in the zone of the magnetic cell, which is twice as large as the crystal's primitive cell and folds its bands. r²SCAN puts the filled 5f levels of neptunium too high and the empty ones too low, so the real gap may be much wider than r²SCAN's.", "Spin–orbit coupling changes the gap by at most a third, and on average narrows the direct gaps by under a third of the least one, so the bands are taken not to be inverted by it.", "A run with spin–orbit coupling can settle in several states, so it was started both afresh and from the saved density of a run without the coupling. The start from the density gives the values with the coupling, since it ended 67 meV per Np atom below the fresh start, which had a gap of 0.23 eV. These starts can't rule out a still lower state. Each run that read the density was on the DFT code, and its time includes a repeat of the run that saved it."]}, "run_times": {"relaxation_and_ground_state": ["The learned potential PET-OMat, first guess at the structure, which DFT may not use (9 atoms): 7 s on 4 vCPUs (AMD EPYC).", "r²SCAN single point, 2 runs (9 atoms, spin-polarised): 95 s (48 k-points) and 98 s (96 k-points, light settings) on 4 vCPUs.", "r²SCAN single point, 10 runs (spin-polarised): from 34 s (18 atoms, 48 k-points, light settings) to 14 min (18 atoms, 135 k-points) on 16 vCPUs, summing to 41 min.", "r²SCAN relaxation, 3 runs (spin-polarised): from 62 s to 3.2 min (both of those: 18 atoms, 54 k-points, 4 steps) on 16 vCPUs, summing to 6.7 min.", "r²SCAN single point with band energies, 3 runs (18 atoms, spin-polarised): from 3.9 min (40 k-points, bands at 11 k-points) to 8.6 min (135 k-points, bands at 62 k-points) on 16 vCPUs, summing to 18 min.", "r²SCAN+SOC single point with band energies, 4 runs (18 atoms, 40 k-points): from 4.6 min (bands at 11 k-points) to 72 min (with a search for the band edges over many further k-points) on 16 vCPUs, summing to 2.0 h.", "Together these used 49 vCPU-hours."]}}